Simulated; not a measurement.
{"step": "(CH3)2NNH2* → N(CH3)2* + NH2*", "covered_by": "Cl*, 9 in the cell, or 8.0 a nm²", "face": "Mo(110)", "about": "Part of a network of reactions for the thermal atomic layer deposition of Mo on itself. The slab was cut from the crystal at rev-vdW-DF2's lattice (a = 3.149 Å), and is 6.7 Å thick, with its lowest 50% of atoms held. In rev-vdW-DF2's tests of this slab with Cl, CO and an adatom, a finer k-mesh than the energies' moved an energy of adsorption by up to 0.03 eV (1.5%), a wider cell (where the site was the same) by 0.02 eV (0.8%), and more held layers by 0.02 eV (0.9%), where the percentages are of those energies' mean size. ", "method": "Plane-wave PAW DFT in our DFT code. rev-vdW-DF2 made the structures and vibrations, from starts that learned potentials proposed, and r²SCAN+rVV10, optB88-vdW and RPBE are single points on those structures. optB88-vdW is close kin to rev-vdW-DF2, so their agreement shows little. RPBE has no dispersion, so it binds large fragments too weakly, to the slab and to each other. A star marks what is adsorbed. Energies are electronic, with no zero-point energy unless they say so. PET-MAD ran with D3 dispersion. The slab is Mo64, with its lowest 32 atoms held, in a cell of 1.12 nm² by 25 Å, with a dipole correction. Its k-mesh is 2×2 shifted for structures and 3×3 for energies, which are extrapolated from a Gaussian smearing of 0.2 eV. Each energy had a search for lower electronic states. rev-vdW-DF2's also tested for a magnet, and the other methods have spin only where it found one. In a bond or a structure the slab's atoms are marked (s) and the layer's (l), and z is from the slab's highest atom under the layer alone. Atoms count as bonded within 1.22 times the sum of their covalent radii plus 0.1 Å, and hollows of different stacking aren't told apart. Wavenumbers are with the slab held still, so by the reduced mass the stretch of a bond to one of its atoms is too low, by up to about half where that atom is much the lighter. The layer is held still too, so the stretch of a heavy atom's bond to one of its light atoms can be several times too low. The layer's copies are spectators, and whatever the equation names is added to them. Every structure has that same count, which stay whole on the slab but are arranged anew, and its energy is taken against the layer alone, as its own search arranged it, which needn't be the lowest way. What is added can squeeze the spectators into the rest of a small cell, which can cost more than on a wide face at this coverage. Only a metal atom that is added, bare or in a complex, may bond to spectators, and not if one of its ligands is their like. Any other bond to one counts as another species, and so as another step. Whether such a layer would form, or last at a process's temperature, isn't tested here. Each reactant and product is at its lowest found, in a cell of its own with the whole layer.", "the_layer_alone_in_rev-vdW-DF2": {"copies_by_their_bonds": {"Cl to 3 Mo": 8, "Cl to 4 Mo": 1}}, "search": "The learned potential PET-MAD began 18 scans and 40 guesses with the bonds half made, tried tops in 112 further arrangements of the spectators, and refined the lowest. DFT tried 3 of its lowest paths, and a lower one may exist. Moves between sites, of the spectators too, are taken to be faster than the step.", "known_errors": ["Against 15 barriers of small molecules on Ru, Rh, Ir and NiAl, derived from measurements (three are those of functionals that match molecular beams, one of them RPBE), the mean absolute error was 0.41 eV (46% of the mean size) in rev-vdW-DF2, 0.50 (55%) in r²SCAN+rVV10, 0.35 (39%) in optB88-vdW and 0.16 (18%) in RPBE. On average rev-vdW-DF2 put the 7 from the gas 0.56 eV (77%) too low, the 5 splittings on the surface 0.29 eV (31%) too low and the 3 recombinations 0.28 eV (22%) too high. In rev-vdW-DF2, 29 differences between them of over 0.2 eV (0.87 on average) were 58% off, and 86% had the right sign. So rev-vdW-DF2 missed our pass mark (0.2 eV and 25%, with differences under 50% off and 85% right in sign). RPBE met it. Trends between faces are barely tested. No measured case had a halogen, a precursor or a large ligand, or was on Mo or a silicide.", "That check is of clean faces. Among spectators only two values were checked, water's binding among O on Ru and CO's barrier to burning among O on Rh (with 0.44 of a layer, against the measured 0.5), and the mean absolute error was 0.18 eV (20% of the mean size) in rev-vdW-DF2, 0.33 (37%) in r²SCAN+rVV10, 0.18 (21%) in optB88-vdW and 0.27 (30%) in RPBE. These are too few for a pass.", "A lower arrangement may exist. A fragment that is no step's reactant has seldom had such a start.", "Of 161 random states and tops on covered faces, a search twice as long from another seed found one lower by over 0.1 eV for 29 (18%), by 1.12 eV at most, and only a higher one for 25. It found one for 1 of the 2 that had none.", "In 14 random cases with no spin in the narrower cells, VASP's r²SCAN+rVV10 gave the saddles' heights over their two ends within 0.008 eV of this program's on average (1.0% of their mean size), and 0.04 eV at worst."], "outcome": "The top is a saddle that was converged on DFT's forces, with a negative curvature along its mode. DFT relaxations from its two sides gave the structures before and after it. Those could stop at 0.05 eV/Å, so either may be a shelf and no true minimum.", "top_above_the_reactants_eV": {"covered": {"rev-vdW-DF2": 0.84, "r²SCAN+rVV10": 0.78, "optB88-vdW": 0.88, "RPBE": 1.44, "range": "0.66 eV, 67% of their mean size (0.10 eV without RPBE)"}, "clean": {"rev-vdW-DF2": 0.34, "r²SCAN+rVV10": 0.45, "optB88-vdW": 0.29, "RPBE": 0.32}}, "top_above_the_free_molecule_eV": {"covered": {"rev-vdW-DF2": 0.38, "r²SCAN+rVV10": 0.31, "optB88-vdW": 0.32, "RPBE": 2.19, "range": "1.88 eV, 235% of their mean size (0.07 eV without RPBE)", "signs": "agree"}, "clean": {"rev-vdW-DF2": -1.44, "r²SCAN+rVV10": -1.52, "optB88-vdW": -1.51, "RPBE": -0.29}}, "rise_of_the_top_from_the_clean_face_eV": {"rev-vdW-DF2": 1.82, "r²SCAN+rVV10": 1.83, "optB88-vdW": 1.83, "RPBE": 2.48, "range": "0.66 eV, 33% of their mean size (0.01 eV without RPBE)", "signs": "agree"}, "rates": {"about": "By transition-state theory, at kT/h over the highest in free energy of the top and the two sides, with no tunnelling, diffusion or count of equivalent paths. Where two fragments meet, a constant is per site, and is to be multiplied by both coverages. The adsorbate's atoms vibrate harmonically on a rigid slab, with imaginary modes and those under 50 cm⁻¹ raised to that, which understates the entropy of what is loosely bound. They leave out the layer's own vibrations and the entropy of its arrangements. The products apart have no energy here, so no rise to them is counted.", "°C": [200, 300, 400], "forward": {"rev-vdW-DF2_zero_point_change_to_the_top_eV": -0.08, "rev-vdW-DF2_prefactor_over_the_top_at_300_°C_per_s": "1.5e+12", "log10_rate_constant_per_s": {"rev-vdW-DF2": [4.0, 5.5, 6.5], "r²SCAN+rVV10": [4.6, 6.0, 6.9], "optB88-vdW": [3.6, 5.1, 6.2], "RPBE": [-2.4, 0.2, 2.0], "range": [7.0, 5.8, 4.9], "range_without_RPBE": [1.0, 0.9, 0.7]}}, "from_the_gas": {"about": "Of an ideal gas that is trapped at every collision, and then either leaves or takes this step, on 15 sites a nm². It assumes a free way to where the path begins, which may be a ready hole in the layer, so the real chance may be orders of magnitude lower.", "collisions_per_site_and_s_at_10_Pa": [10000.0, 9500.0, 8700.0], "log10_chance_per_collision_if_the_way_in_is_free": {"rev-vdW-DF2": [-9.6, -8.7, -8.1], "r²SCAN+rVV10": [-8.8, -8.1, -7.6], "optB88-vdW": [-8.9, -8.2, -7.6], "RPBE": [-28.9, -24.6, -21.7], "range": [20.1, 16.5, 14.1], "range_without_RPBE": [0.8, 0.6, 0.5]}}}, "in_rev-vdW-DF2": {"apart": {"(CH3)2NNH2*": "N to 1 Mo"}, "along_the_path": {"before": {"eV_against_the_top_on_the_structures_mesh": -0.37, "parting_N5–N10_Å": 1.47, "bonded": "N to 1 Mo (×2)"}, "top": {"eV_against_the_top_on_the_structures_mesh": 0.0, "parting_N5–N10_Å": 1.84, "bonded": "N to 1 Mo (×2)"}, "after": {"eV_against_the_top_on_the_structures_mesh": -2.08, "parting_N5–N10_Å": 3.06, "bonded": "N to 1 Mo; N to 2 Mo"}}, "at_the_top": {"bonds_to_the_slab_Å": {"N5–Mo(s)": [2.28], "N10–Mo(s)": [2.19]}, "own_bonds_Å": {"C1–N5": 1.46, "N5–C6": 1.46}, "bader_charge_e": -0.16, "bader_charges_e": {"C1": 0.3, "N5": -0.8, "C6": 0.3, "N10": -0.86}, "work_function_eV": {"the_layer_alone": 4.59, "with_it": 3.83}, "wavenumbers_cm-1": "500i 103 125 175 194 221 240 274 324 356 459 496 611 879 880 961 976 1057 1107 1140 1178 1368 1390 1404 1414 1427 1436 1485 2880 2893 2962 2988 3049 3085 3233 3359", "to_the_nearest_spectators_Å": ["H12–Cl(l) 2.51", "H3–Cl(l) 2.63", "H2–Cl(l) 2.67"], "structure_Å": "C1 0.00 0.00 2.94; H2 0.62 0.69 2.37; H3 -0.92 0.53 3.23; H4 0.52 -0.31 3.87; N5 -0.36 -1.17 2.14; C6 -1.10 -2.10 2.98; H7 -2.05 -1.61 3.28; H8 -0.53 -2.35 3.90; H9 -1.36 -3.01 2.44; N10 1.28 -1.92 1.75; H11 1.83 -1.53 2.54; H12 1.05 -2.89 1.99; Mo(s) -0.57 -1.13 -0.13; Mo(s) 2.05 -1.38 -0.22; Cl(l) -0.14 -5.07 1.62; Cl(l) -2.27 2.19 1.70; Cl(l) 1.79 3.00 1.69"}}, "notes": ["In RPBE the reactant lies above the free molecule at this structure, so barriers and rates from that state mean little there."], "run_times": ["a search for a fragment's layers with the learned potential PET-MAD (80 atoms): 1,005 s on 16 vCPUs (AMD EPYC).", "anneals by molecular dynamics, and relaxations with a learned potential, and not DFT (73 atoms): 76 s on one shared H100.", "relaxations with a learned potential, and not DFT (73 atoms): 2 s on one shared H100.", "rev-vdW-DF2 relaxation of a slab in our DFT code, 5 runs (73 atoms): 45 to 158 s each on 16 vCPUs (AMD EPYC, Intel Xeon).", "rev-vdW-DF2 single point on a slab in our DFT code, with a search for lower electronic states, 4 runs (73 to 85 atoms): 20 to 482 s each on 16 vCPUs (AMD EPYC, Intel Xeon).", "a search for a fragment's poses with the learned potential PET-MAD (76 atoms): 251 s on 16 vCPUs (AMD EPYC).", "a search for a step's saddles with the learned potential PET-MAD, 2 runs (76 to 85 atoms): 866 to 3,552 s each on 16 vCPUs (AMD EPYC, Intel Xeon).", "a search for a fragment's poses among spectators with the learned potential PET-MAD (85 atoms): 343 s on 16 vCPUs (AMD EPYC).", "rev-vdW-DF2 search for a saddle and its ends in our DFT code, with the learned potential PET-MAD choosing the steps (85 atoms): 761 s on 16 vCPUs (AMD EPYC).", "r²SCAN+rVV10 single point on a slab in our DFT code, with a search for lower electronic states, 2 runs (73 to 85 atoms): 122 to 304 s each on 16 vCPUs (AMD EPYC, Intel Xeon).", "optB88-vdW single point on a slab in our DFT code, with a search for lower electronic states, 2 runs (73 to 85 atoms): 48 to 75 s each on 16 vCPUs (AMD EPYC).", "RPBE single point on a slab in our DFT code, with a search for lower electronic states, 2 runs (73 to 85 atoms): 36 to 103 s each on 16 vCPUs (AMD EPYC, Intel Xeon).", "rev-vdW-DF2 force constants of an adsorbate by finite differences in our DFT code, 2 runs (85 atoms): 723 to 1,353 s each on 16 vCPUs (Intel Xeon)."]}